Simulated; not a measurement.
{"formula": "CaEu2ReO6", "space_group": "P2_1/c", "property": "relaxed structure and formation energy", "method": {"name": "r²SCAN", "program": "dft", "known_error": "On oxides and halides in our tests, it missed measured formation enthalpies by 0.07 eV per atom and volumes by 1% on average. Its competing phases and elements may have used any of our builds. Put on one zero, their energies agreed within 0.13 meV per atom in nine of ten, but about one magnetic run in fifty ended in another state."}, "notes": ["A learned potential took the relaxation's first steps, and DFT finished it. No distortion of lower symmetry was looked for, except any that an order of spins or orbitals brings, so the crystal may be unstable against one.", "The values with spin–orbit coupling rest on a further run, with no atom moved and the spins started along c. All the others leave it out.", "The hull is built from a list of measured and predicted phases of these elements, in the same method. Most of those were relaxed by a learned potential and then loosely by DFT, which in a few left the potential's cell as it was.", "In our tests the cohesive energies of 22 transition metals missed by 0.4 eV per atom on average, and a compound carries its elements' errors in proportion.", "A label such as O1 counts that element's sites, in the structure's order.", "r²SCAN can make the volume of a compound of divalent Eu 5% too small.", "The magnetic orders were compared without spin–orbit coupling, which is strong on Re, and can change which is lowest.", "r²SCAN can give a metal moments that are too large, or that the real one lacks, and can choose the wrong order."], "caution": "Some of these results are doubtful; see the notes after them.", "structure": {"cell": {"a": 5.634, "b": 5.878, "c": 9.83, "beta": 124.56}, "sites": [["Ca", "2a", 0, 0, 0], ["Eu", "4e", 0.2683, 0.0583, 0.7507], ["Re", "2d", 0.5, 0, 0.5], ["O", "4e", 0.1652, 0.0401, 0.2713], ["O", "4e", 0.2736, 0.6822, 0.0528], ["O", "4e", 0.3851, 0.2213, 0.0612]], "relaxed_in": "r²SCAN", "before_relaxation": {"source": "a calculated one from the Open Quantum Materials Database", "space_group": "P2_1/c", "cell": {"a": 5.592, "b": 5.801, "c": 9.743, "beta": 124.83}, "sites": [["Ca", "2a", 0, 0, 0], ["Eu", "4e", 0.2646, 0.0577, 0.7486], ["Re", "2d", 0.5, 0, 0.5], ["O", "4e", 0.1696, 0.0344, 0.271], ["O", "4e", 0.2699, 0.6833, 0.0491], ["O", "4e", 0.3806, 0.2231, 0.0578]]}}, "values": {"formation_energy_eV_per_atom": -2.806, "energy_above_hull_meV_per_atom": 0, "cohesive_energy_eV_per_atom": 5.91, "band_gap_eV": 0.0, "states_at_fermi_level_per_eV_per_atom": 0.6, "unenhanced_sommerfeld_coefficient_mJ_per_K2_per_mol_of_atoms": 1.41, "density_g_per_cm3": 7.76, "volume_Å3_per_atom": 13.4, "magnetic_order": "ferromagnetic", "kind_of_order_is_decided_in_this_method": true, "net_moment_μB_per_formula_unit": 15.0, "formation_energy_with_spin_orbit_eV_per_atom": -2.809, "band_gap_with_spin_orbit_eV": 0.0, "states_at_fermi_level_with_spin_orbit_per_eV_per_atom": 0.82, "dimensions_of_bonding": 3, "is_polar": false, "nearest_neighbours_Å": {"Re–O": 1.95, "Ca–O": 2.28, "Eu–O": 2.4}, "neighbours": {"Ca": "6 O (2 at 2.28, 2 at 2.29 and 2 at 2.30 Å) [CaO₆ octahedron, angles 86 to 94°]", "Eu": "8 O at 2.40 to 2.90 Å [1 more O at 3.37 Å]", "Re": "6 O (2 at 1.95, 2 at 1.96 and 2 at 1.98 Å) [ReO₆ octahedron]", "O1": "1 Re at 1.96 Å, 1 Ca at 2.28 Å and 2 Eu at 2.40 and 2.47 Å", "O2": "1 Re at 1.95 Å, 1 Ca at 2.29 Å and 3 Eu (1 at 2.42, 1 at 2.66 and 1 at 2.90 Å)", "O3": "1 Re at 1.98 Å, 1 Ca at 2.30 Å and 3 Eu (1 at 2.42, 1 at 2.64 and 1 at 2.90 Å)"}, "shortest_distances_of_other_pairs_Å": {"Eu–Re": 3.29, "Ca–Eu": 3.3, "Eu–Eu": 3.94}, "lowest_mixture_of_other_formulas": [{"formula": "Eu5Re2O12", "space_group": "C2/m", "share_of_atoms": 0.76, "formation_energy_eV_per_atom": -2.766, "structure_is_by_analogy": true}, {"formula": "CaO", "space_group": "Fm-3m", "share_of_atoms": 0.16, "formation_energy_eV_per_atom": -3.219, "structure_is_from": "the Materials Project"}, {"formula": "Ca3ReO6", "space_group": "R-3", "share_of_atoms": 0.067, "formation_energy_eV_per_atom": -2.759, "structure_is_from": "OQMD"}, {"formula": "Re", "share_of_atoms": 0.013}], "energy_above_that_mixture_meV_per_atom": -5}, "notes_on_the_results": {"notes": ["The states at the Fermi level are averaged over about 0.1 eV. Its bands overlap so little that this average may be what gives it most of them, so they and the Sommerfeld coefficient are only rough.", "Through its 6 O, Ca shares faces with 2 Eu, edges with 4 Eu, and corners with 2 Eu and 6 Re. Through its 8 O, Eu shares faces with 1 Ca and 1 Re, edges with 2 Ca, 4 Eu and 2 Re, and corners with 1 Ca, 6 Eu and 1 Re. Through its 6 O, Re shares faces with 2 Eu, edges with 4 Eu, and corners with 6 Ca and 2 Eu.", "The formation energy is relative to fcc Ca, distorted bcc Eu (antiferromagnetic in r²SCAN), hcp Re and O₂ molecules.", "Learned potentials relaxed some other structures of this formula and put them higher, and DFT didn't calculate them. The nearest are in space groups I4/m and Fm-3m, and are estimated to lie about 60 and 155 meV per atom higher.", "The relaxed crystal is itself among the listed phases, one built by analogy with a form of Sr₂CaReO₆.", "It has no gap, as the valence and conduction bands overlap, by at least 0.10 eV. r²SCAN puts europium's filled 4f states too high, which often closes a gap, and then makes its magnetic order unreliable. In that functional the crystal's electrons nearly fill whole bands, so the real one may well be a semiconductor.", "Spin–orbit coupling's change in the states at the Fermi level is so large that it may come from a sharp peak in the density of states, and is then unreliable."]}, "run_times": {"relaxation_and_ground_state": ["The learned potential PET-OMat, first guess at the structure, which DFT may not use (20 atoms): 12 s on 4 vCPUs (AMD EPYC).", "r²SCAN single point (20 atoms, 36 k-points, spin-polarised): 47 s on 4 vCPUs (Intel Xeon).", "r²SCAN single point, 16 runs (spin-polarised): from 7 s (20 atoms, 72 k-points, light settings) to 1.7 min (40 atoms, 36 k-points, light settings) on 16 vCPUs, summing to 10 min.", "r²SCAN relaxation, 3 runs (spin-polarised): from 84 s (20 atoms, 150 k-points, 7 steps) to 5.3 min (40 atoms, 80 k-points, 6 steps) on 16 vCPUs (Intel Xeon), summing to 8.8 min.", "r²SCAN single point with band energies, 2 runs (20 atoms, 336 k-points, spin-polarised): 56 s (bands at 21 k-points) and 2.2 min (bands at 226 k-points) on 16 vCPUs (Intel Xeon).", "r²SCAN single point with density of states (20 atoms, 80 k-points, 640-point k-mesh for the density of states, spin-polarised): 46 s on 16 vCPUs (Intel Xeon).", "r²SCAN+SOC single point with density of states (20 atoms, 80 k-points, 640-point k-mesh for the density of states): 4.0 min on 16 vCPUs (Intel Xeon).", "Together these used 7.3 vCPU-hours."]}}